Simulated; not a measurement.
{"formula": "FeBrO2", "space_group": "P2/c", "property": "relaxed structure and formation energy", "method": {"name": "r²SCAN+U (U = 2.5 eV on Fe)", "program": "dft", "known_error": "On oxides and halides with a U in our tests, it missed measured formation enthalpies by 0.03 eV per atom and volumes by 1% on average. Its competing phases and elements may have used any of our builds. Put on one zero, their energies agreed within 0.13 meV per atom in nine of ten, but about one magnetic run in fifty ended in another state."}, "notes": ["A learned potential took the relaxation's first steps, and DFT finished it. No distortion of lower symmetry was looked for, except any that an order of spins or orbitals brings, so the crystal may be unstable against one.", "The hull is built from a list of measured and predicted phases of these elements, in the same method. Most of those were relaxed by a learned potential and then loosely by DFT, which in a few left the potential's cell as it was.", "The energies of the metals with a U, and of O₂, F₂ and Cl₂, each have a shift that is fitted to measured formation enthalpies.", "The crystal's structure is within 0.1 Å of space group C2/m.", "The formation energy is relative to Fe's fitted energy, solid Br₂ and O₂'s fitted energy.", "Its gap is called direct or indirect in the zone of the magnetic cell, which is twice as large as the crystal's primitive cell and folds its bands.", "In our tests on oxides, the gap in r²SCAN with a U missed measured ones by 0.5 eV on average, and was about as often too wide as too narrow.", "r²SCAN+U can choose the wrong magnetic order, or give one to a crystal that really has none."], "caution": "Some of these results are doubtful; see the notes after them.", "structure": {"cell": {"a": 6.418, "b": 3.264, "c": 5.567, "beta": 114.56}, "sites": [["Fe", "2e", 0, 0.2461, 0.25], ["Br", "2f", 0.5, 0.2511, 0.25], ["O", "4g", 0.1584, 0.253, 0.9885]], "relaxed_in": "r²SCAN+U (U = 2.5 eV on Fe)", "before_relaxation": {"source": "a calculated one from the Alexandria database", "space_group": "R-3m", "cell": {"a": 3.212, "c": 18.099}, "sites": [["Fe", "3a", 0, 0, 0], ["Br", "3b", 0, 0, 0.5], ["O", "6c", 0, 0, 0.3865]]}}, "values": {"formation_energy_eV_per_atom": -0.806, "energy_above_hull_meV_per_atom": 258, "band_gap_eV": 0.21, "gap_is_direct": false, "least_direct_gap_eV": 0.52, "density_g_per_cm3": 5.25, "volume_Å3_per_atom": 13.26, "magnetic_order": "antiferromagnetic", "kind_of_order_is_decided_in_this_method": true, "net_moment_μB_per_formula_unit": 0.0, "dimensions_of_bonding": 3, "is_polar": false, "nearest_neighbours_Å": {"Br–O": 2.07, "Fe–O": 2.08}, "neighbours": {"Fe": "6 O (2 at 2.08 and 4 at 2.09 Å) [FeO₆ octahedron, angles 77 to 103°]", "Br": "2 O at 2.07 Å (180° apart)", "O": "1 Br at 2.07 Å and 3 Fe (1 at 2.08 and 2 at 2.09 Å)"}, "shortest_distances_of_other_pairs_Å": {"Fe–Fe": 3.21}, "lowest_mixture_of_other_formulas": [{"formula": "Fe2O3", "space_group": "R-3c", "share_of_atoms": 0.625, "formation_energy_eV_per_atom": -1.703, "structure_is_from": "the Materials Project"}, {"formula": "Br2", "share_of_atoms": 0.25}, {"formula": "O2", "share_of_atoms": 0.125}], "energy_above_that_mixture_meV_per_atom": 258}, "notes_on_the_results": {"notes": ["The crystal's relaxation began in space group R-3m with 4 atoms in the primitive cell, and didn't keep that symmetry.", "Through its 6 O, Fe shares edges with 6 Fe. That count leaves out Br.", "No other structure of this formula was found to lie lower.", "Occupations of the d shells' natural orbitals, out of 1 for each spin, with U = 2.5 eV on Fe: Fe, majority 1.00 × 2, 0.99 × 3 and minority 0.30, 0.28, 0.07 × 2, 0.06.", "The electrons with a U may settle in several states, and this is the lowest that a search found in this cell."]}, "run_times": {"relaxation_and_ground_state": ["The learned potential PET-OMat, first guess at the structure, which DFT may not use (4 atoms): 8 s on 4 vCPUs (Intel Xeon).", "r²SCAN+U single point, 2 runs (spin-polarised): 9 s (4 atoms, 196 k-points) and 31 s (8 atoms, 256 k-points, light settings) on 4 vCPUs (AMD EPYC).", "r²SCAN+U search for the lowest filling of the orbitals, 3 runs (spin-polarised, light settings): from 8 s (4 atoms, 50 k-points) to 17 s (4 atoms, 49 k-points) on 4 vCPUs (AMD EPYC), summing to 37 s.", "r²SCAN+U single point, 18 runs: from 6 s (4 atoms, 160 k-points, spin-polarised) to 13 s (4 atoms, 500 k-points, spin-polarised, light settings) on 4 vCPUs (AMD EPYC), summing to 2.8 min.", "r²SCAN+U single point, 8 runs (spin-polarised): from 7 s (8 atoms, 250 k-points, light settings) to 24 s (16 atoms, 216 k-points) on 16 vCPUs, summing to 96 s.", "r²SCAN+U relaxation (4 atoms, 722 k-points, spin-polarised, 12 steps): 48 s on 4 vCPUs (AMD EPYC).", "r²SCAN+U relaxation, 5 runs (spin-polarised): from 14 s (4 atoms, 720 k-points, 4 steps) to 37 s (4 atoms, 4,410 k-points, 5 steps) on 16 vCPUs (AMD EPYC), summing to 2.1 min.", "r²SCAN+U single point with band energies, 2 runs (16 atoms, 216 k-points, spin-polarised): 20 s (bands at 10 k-points) and 28 s (bands at 179 k-points) on 16 vCPUs (AMD EPYC).", "Together these used 92 vCPU-minutes."]}}